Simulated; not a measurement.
{"formula": "SrPdCd2", "space_group": "Cmcm", "property": "Raman spectrum", "method": {"name": "harmonic modes at Γ, from force constants by perturbation theory in r²SCAN", "program": "The DFT code, with our own scripts for the modes and their symmetries", "known_error": "In our tests on 8 metals, half of 23 measured Raman lines were met within 2.1%, but three were 13 to 15% off."}, "notes": ["The lines' areas aren't calculated.", "The k-points can move a metal's low modes far: in our tests a denser mesh raised one by half in one metal, and made a large imaginary one real in another."], "caution": "Some of these results are doubtful; see the notes after them.", "structure": {"cell": {"a": 4.451, "b": 10.663, "c": 8.113}, "sites": [["Sr", "4c", 0, 0.062, 0.25], ["Pd", "4c", 0, 0.7776, 0.25], ["Cd", "8f", 0, 0.3499, 0.0562]], "relaxed_in": "r²SCAN", "starting_structure": "a calculated one from the Materials Project"}, "values": {"lines_allowed_by_symmetry": 12, "strongest_line_cm-1": null, "strongest_line_percent_of_area": null, "strongest_line_efficiency_1e-9_per_cm_per_sr": null, "total_efficiency_1e-9_per_cm_per_sr": null, "lines": [{"frequency_cm-1": 58, "symmetry": "Ag", "kinetic_energy_and_motion": "Pd 41%, Cd 33%, Sr 26%"}, {"frequency_cm-1": 66, "symmetry": "B3g", "kinetic_energy_and_motion": "Cd 78%, Pd 21%"}, {"frequency_cm-1": 71, "symmetry": "B1g", "kinetic_energy_and_motion": "Cd 53%, Pd 47%"}, {"frequency_cm-1": 83, "symmetry": "Ag", "kinetic_energy_and_motion": "Cd 70%, Pd 29%"}, {"frequency_cm-1": 87, "symmetry": "B3g", "kinetic_energy_and_motion": "Cd 59%, Sr 37%"}, {"frequency_cm-1": 91, "symmetry": "B1g", "kinetic_energy_and_motion": "Sr 98%"}, {"frequency_cm-1": 102, "symmetry": "B2g", "kinetic_energy_and_motion": "Cd 100%"}, {"frequency_cm-1": 106, "symmetry": "B3g", "kinetic_energy_and_motion": "Sr 61%, Cd 36%"}, {"frequency_cm-1": 113, "symmetry": "Ag", "kinetic_energy_and_motion": "Cd 76%, Sr 17%"}, {"frequency_cm-1": 125, "symmetry": "B3g", "kinetic_energy_and_motion": "Pd 73%, Cd 27%"}, {"frequency_cm-1": 135, "symmetry": "B1g", "kinetic_energy_and_motion": "Pd 53%, Cd 45%"}, {"frequency_cm-1": 144, "symmetry": "Ag", "kinetic_energy_and_motion": "Sr 55%, Pd 24%, Cd 21%"}], "optical_modes_by_where_symmetry_allows_them": {"Raman": "4Ag + 3B1g + B2g + 4B3g", "infrared": "3B1u + 3B2u + 2B3u", "neither Raman nor infrared": "Au"}}, "ground_state": {"method": "r²SCAN", "program": "dft", "energy_above_hull_meV_per_atom": 0, "magnetic_order": "none"}, "notes_on_the_results": {"notes": ["In r²SCAN the crystal has no gap, so any laser would be in resonance.", "A separate calculation of its harmonic spectrum, by frozen waves, found no imaginary mode at its own wavevectors.", "The remaining notes are on the crystal's structure and ground state.", "Learned potentials relaxed some other structures of this formula and put them higher, and DFT didn't calculate them, so one may still be lower."]}, "run_times": {"this_property": ["r²SCAN DFPT Γ-point phonons with their ground state (8 atoms, 480 k-points): 14 min on 16 vCPUs (Intel Xeon)."]}}